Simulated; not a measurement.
{"series": "Zn0.67Mg0.33O with 2n Sc on cation sites and n cation vacancies, in a cell of 48 formula units, stress-free", "what_changes": "the number n", "about": "These values are gathered from the members' own records, and the series may have further members that aren't given here. A pair of members is compared in the methods that have both. The methods disagree on it if two put it in opposite orders, each by more than any stated margin, and it's otherwise too close to tell if one is within that margin. Signs are counted likewise. A percentage is null where the mean size is within the margin. Agreement between methods doesn't show that they're right.", "quantities": [{"quantity": "the rock salt phase's energy over the wurtzite phase's, in meV per formula unit", "methods_and_checks": ["DFT, from structures that the learned potential PET-MAD proposed. Each semilocal functional has its own relaxations, and any other method is a single point on those of r²SCAN+rVV10. Rock salt's cations are always quasi-random. The nearest checks against measurements follow, for r²SCAN+rVV10. The dopant's share past which rock salt is lower than wurtzite, against where it first appears in films: 33% off on 4 values (mark 25%). This missed our marks. It's 49% against 35 to 40% in AlScN, 37% against 58% in ZnMgO, and 19% against 30% in AlCrN."], "members": [{"member": "n = 0 (Zn32Mg16O48)", "r²SCAN+rVV10": 15.5, "r²SCAN": 65.0, "PBEsol": 72.9, "LDA": 50.8, "HSE06": 116.6}, {"member": "n = 1 (Zn29Mg16Sc2O48)", "r²SCAN+rVV10": -29.4, "r²SCAN": 18.4, "PBEsol": 25.6, "LDA": 0.0, "HSE06": 67.1}, {"member": "n = 2 (Zn26Mg16Sc4O48)", "r²SCAN+rVV10": -65.1, "r²SCAN": -19.8, "PBEsol": -14.3, "LDA": -43.0, "HSE06": 25.4}, {"member": "n = 3 (Zn23Mg16Sc6O48)", "r²SCAN+rVV10": -141.0, "r²SCAN": -96.2, "PBEsol": -88.5, "LDA": -122.4, "HSE06": -55.0}], "agreement": {"margin": 2.0, "all methods": {"on_each_member's_sign": {"agree": 2, "disagree": 2}, "on_each_pair's_order": {"agree": 6, "disagree": 0}}, "r²SCAN against r²SCAN+rVV10": {"on_each_member's_sign": {"agree": 3, "disagree": 1}, "on_each_pair's_order": {"agree": 6, "disagree": 0}, "mean_difference": 46.8, "mean_absolute_difference_as_percent_of_the_mean_size": 74.7, "mean_absolute_difference_in_changes_between_members_as_percent_of_their_mean_size": 3.3}, "PBEsol against r²SCAN+rVV10": {"on_each_member's_sign": {"agree": 3, "disagree": 1}, "on_each_pair's_order": {"agree": 6, "disagree": 0}, "mean_difference": 53.9, "mean_absolute_difference_as_percent_of_the_mean_size": 85.9, "mean_absolute_difference_in_changes_between_members_as_percent_of_their_mean_size": 4.4}, "LDA against r²SCAN+rVV10": {"on_each_member's_sign": {"agree": 3, "disagree": 0, "too_close_to_tell": 1}, "on_each_pair's_order": {"agree": 6, "disagree": 0}, "mean_difference": 26.3, "mean_absolute_difference_as_percent_of_the_mean_size": 42.0, "mean_absolute_difference_in_changes_between_members_as_percent_of_their_mean_size": 11.4}, "HSE06 against r²SCAN+rVV10": {"on_each_member's_sign": {"agree": 2, "disagree": 2}, "on_each_pair's_order": {"agree": 6, "disagree": 0}, "mean_difference": 93.5, "mean_absolute_difference_as_percent_of_the_mean_size": 149.0, "mean_absolute_difference_in_changes_between_members_as_percent_of_their_mean_size": 10.2}}}, {"quantity": "the wurtzite phase's gap, in eV", "methods_and_checks": ["DFT, from structures that the learned potential PET-MAD proposed. Each semilocal functional has its own relaxations, and any other method is a single point on those of r²SCAN+rVV10. The gap counts a defect's level. The nearest checks against measurements follow. The HSE06 gap, against AlScN, AlBN, AlYN and ZnMgO films: 12% off on 13 values (mark 10%); the changes are 39% off; 7 of 8 go the right way. This missed our marks."], "members": [{"member": "n = 0 (Zn32Mg16O48)", "r²SCAN+rVV10": 2.03, "r²SCAN": 2.07, "PBEsol": 1.48, "LDA": 1.59, "HSE06": 3.34}, {"member": "n = 1 (Zn29Mg16Sc2O48)", "r²SCAN+rVV10": 1.91, "r²SCAN": 1.91, "PBEsol": 1.35, "LDA": 1.49, "HSE06": 3.1}, {"member": "n = 2 (Zn26Mg16Sc4O48)", "r²SCAN+rVV10": 2.1, "r²SCAN": 2.08, "PBEsol": 1.51, "LDA": 1.66, "HSE06": 3.33}, {"member": "n = 3 (Zn23Mg16Sc6O48)", "r²SCAN+rVV10": 1.89, "r²SCAN": 1.93, "PBEsol": 1.39, "LDA": 1.51, "HSE06": 3.02}], "agreement": {"margin": 0.03, "all methods": {"on_each_member's_sign": {"agree": 4, "disagree": 0}, "on_each_pair's_order": {"agree": 4, "disagree": 1, "too_close_to_tell": 1}}, "r²SCAN against r²SCAN+rVV10": {"on_each_member's_sign": {"agree": 4, "disagree": 0}, "on_each_pair's_order": {"agree": 4, "disagree": 0, "too_close_to_tell": 2}, "mean_difference": 0.015, "mean_absolute_difference_as_percent_of_the_mean_size": 1.3, "mean_absolute_difference_in_changes_between_members_as_percent_of_their_mean_size": 29.3}, "PBEsol against r²SCAN+rVV10": {"on_each_member's_sign": {"agree": 4, "disagree": 0}, "on_each_pair's_order": {"agree": 4, "disagree": 0, "too_close_to_tell": 2}, "mean_difference": -0.55, "mean_absolute_difference_as_percent_of_the_mean_size": 27.7, "mean_absolute_difference_in_changes_between_members_as_percent_of_their_mean_size": 37.3}, "LDA against r²SCAN+rVV10": {"on_each_member's_sign": {"agree": 4, "disagree": 0}, "on_each_pair's_order": {"agree": 5, "disagree": 0, "too_close_to_tell": 1}, "mean_difference": -0.42, "mean_absolute_difference_as_percent_of_the_mean_size": 21.2, "mean_absolute_difference_in_changes_between_members_as_percent_of_their_mean_size": 26.7}, "HSE06 against r²SCAN+rVV10": {"on_each_member's_sign": {"agree": 4, "disagree": 0}, "on_each_pair's_order": {"agree": 4, "disagree": 0, "too_close_to_tell": 2}, "mean_difference": 1.22, "mean_absolute_difference_as_percent_of_the_mean_size": 61.3, "mean_absolute_difference_in_changes_between_members_as_percent_of_their_mean_size": 77.3}}}, {"quantity": "the barrier to uniform reversal by the layered hexagonal structure, in meV per formula unit", "methods_and_checks": ["DFT, from structures that the learned potential PET-MAD proposed. Each semilocal functional has its own relaxations, and any other method is a single point on those of r²SCAN+rVV10. A barrier is its top over the starting state, so it leaves out the larger climb from any lower structure on the way. Barriers have no measured values. The nearest checks against measurements follow, for r²SCAN+rVV10. The steepest slope of a uniform reversal's energy against its polarisation, in stress-free cells, against alloy films' coercive fields: 4.0 times as large on 9 values (mark 50%). This missed our marks. In clamped AlScN it's 6 times. Films switch by nuclei and moving walls. That slope's relative changes, against those of coercive fields: the changes are 39% off; 12 of 14 go the right way. This met our marks."], "members": [{"member": "n = 0 (Zn32Mg16O48)", "r²SCAN+rVV10": 51.2, "r²SCAN": 59.8, "PBEsol": 59.3, "LDA": 56.4, "HSE06": 70.0}, {"member": "n = 1 (Zn29Mg16Sc2O48)", "r²SCAN+rVV10": 24.8, "r²SCAN": 31.9, "PBEsol": 32.4, "LDA": 28.8, "HSE06": 39.4}, {"member": "n = 2 (Zn26Mg16Sc4O48)", "r²SCAN+rVV10": 17.2, "r²SCAN": 20.7, "PBEsol": 19.1, "LDA": 16.0}, {"member": "n = 3 (Zn23Mg16Sc6O48)", "note": "No value, as the reversed state flattened into the non-polar layered structure."}]}, {"quantity": "the barrier on the lowest free path found, in meV per formula unit", "methods_and_checks": ["DFT, from structures that the learned potential PET-MAD proposed. Each semilocal functional has its own relaxations, and any other method is a single point on those of r²SCAN+rVV10. A barrier is its top over the starting state, so it leaves out the larger climb from any lower structure on the way. On a free path the rows of atoms needn't reverse in step, so its barrier depends on the cell's size. The main method is r²SCAN+rVV10. The other methods have only the saddle that is highest in the main one. Barriers have no measured values. The nearest checks against measurements follow, for r²SCAN+rVV10. The steepest slope of a uniform reversal's energy against its polarisation, in stress-free cells, against alloy films' coercive fields: 4.0 times as large on 9 values (mark 50%). This missed our marks. In clamped AlScN it's 6 times. Films switch by nuclei and moving walls. That slope's relative changes, against those of coercive fields: the changes are 39% off; 12 of 14 go the right way. This met our marks."], "members": [{"member": "n = 0 (Zn32Mg16O48)", "note": "Its rows are in step at its top.", "r²SCAN+rVV10": 51.1, "r²SCAN": 59.8, "PBEsol": 59.3, "LDA": 56.3, "HSE06": 70.0}, {"member": "n = 1 (Zn29Mg16Sc2O48)", "r²SCAN+rVV10": 21.9, "r²SCAN": 28.3, "PBEsol": 28.5, "LDA": 25.5, "HSE06": 35.8}, {"member": "n = 2 (Zn26Mg16Sc4O48)", "note": "Its rows are in step at its top.", "r²SCAN+rVV10": 16.8, "r²SCAN": 16.1, "PBEsol": 14.3, "LDA": 15.0, "HSE06": 16.8}, {"member": "n = 3 (Zn23Mg16Sc6O48)", "note": "No value, for a reason that its own record gives."}], "agreement": {"margin": 2.0, "all methods": {"on_each_member's_sign": {"agree": 3, "disagree": 0}, "on_each_pair's_order": {"agree": 3, "disagree": 0}}, "r²SCAN against r²SCAN+rVV10": {"on_each_member's_sign": {"agree": 3, "disagree": 0}, "on_each_pair's_order": {"agree": 3, "disagree": 0}, "mean_difference": 4.8, "mean_absolute_difference_as_percent_of_the_mean_size": 17.6, "mean_absolute_difference_in_changes_between_members_as_percent_of_their_mean_size": 27.4}, "PBEsol against r²SCAN+rVV10": {"on_each_member's_sign": {"agree": 3, "disagree": 0}, "on_each_pair's_order": {"agree": 3, "disagree": 0}, "mean_difference": 4.1, "mean_absolute_difference_as_percent_of_the_mean_size": 19.3, "mean_absolute_difference_in_changes_between_members_as_percent_of_their_mean_size": 31.2}, "LDA against r²SCAN+rVV10": {"on_each_member's_sign": {"agree": 3, "disagree": 0}, "on_each_pair's_order": {"agree": 3, "disagree": 0}, "mean_difference": 2.33, "mean_absolute_difference_as_percent_of_the_mean_size": 11.8, "mean_absolute_difference_in_changes_between_members_as_percent_of_their_mean_size": 20.4}, "HSE06 against r²SCAN+rVV10": {"on_each_member's_sign": {"agree": 3, "disagree": 0}, "on_each_pair's_order": {"agree": 3, "disagree": 0}, "mean_difference": 10.9, "mean_absolute_difference_as_percent_of_the_mean_size": 36.5, "mean_absolute_difference_in_changes_between_members_as_percent_of_their_mean_size": 55.1}}}, {"quantity": "the polarisation that reverses by the layered hexagonal structure, in μC/cm²", "methods_and_checks": ["DFT, from structures that the learned potential PET-MAD proposed. Each semilocal functional has its own relaxations, and any other method is a single point on those of r²SCAN+rVV10. The nearest checks against measurements follow, for r²SCAN+rVV10. The polarisation, against the remanent one of AlScN, AlBN, AlYN, AlGdN, GaScN and ZnMgO films: 7% off on 15 values (mark 10%); the changes are 37% off; 6 of 6 go the right way. This met our marks."], "members": [{"member": "n = 0 (Zn32Mg16O48)", "r²SCAN+rVV10": 82.5, "r²SCAN": 82.2, "PBEsol": 82.6, "LDA": 84.9}, {"member": "n = 1 (Zn29Mg16Sc2O48)", "r²SCAN+rVV10": 74.5, "r²SCAN": 75.3, "PBEsol": 75.8, "LDA": 76.8}, {"member": "n = 2 (Zn26Mg16Sc4O48)", "r²SCAN+rVV10": 62.9, "r²SCAN": 66.0, "PBEsol": 66.0, "LDA": 65.4}, {"member": "n = 3 (Zn23Mg16Sc6O48)", "note": "No value, as the reversed state flattened into the non-polar layered structure."}], "agreement": {"margin": 0.3, "all methods": {"on_each_member's_sign": {"agree": 3, "disagree": 0}, "on_each_pair's_order": {"agree": 3, "disagree": 0}}, "r²SCAN against r²SCAN+rVV10": {"on_each_member's_sign": {"agree": 3, "disagree": 0}, "on_each_pair's_order": {"agree": 3, "disagree": 0}, "mean_difference": 1.2, "mean_absolute_difference_as_percent_of_the_mean_size": 1.9, "mean_absolute_difference_in_changes_between_members_as_percent_of_their_mean_size": 17.3}, "PBEsol against r²SCAN+rVV10": {"on_each_member's_sign": {"agree": 3, "disagree": 0}, "on_each_pair's_order": {"agree": 3, "disagree": 0}, "mean_difference": 1.5, "mean_absolute_difference_as_percent_of_the_mean_size": 2.0, "mean_absolute_difference_in_changes_between_members_as_percent_of_their_mean_size": 15.3}, "LDA against r²SCAN+rVV10": {"on_each_member's_sign": {"agree": 3, "disagree": 0}, "on_each_pair's_order": {"agree": 3, "disagree": 0}, "mean_difference": 2.4, "mean_absolute_difference_as_percent_of_the_mean_size": 3.3, "mean_absolute_difference_in_changes_between_members_as_percent_of_their_mean_size": 1.0}}}]}